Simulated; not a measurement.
{"formula": "SrSn4Se5", "space_group": "Immm", "property": "electric field gradients and quadrupole couplings", "method": {"name": "r²SCAN+rVV10", "program": "dft", "known_error": "In our tests on 74 crystals, 83 quadrupole couplings of various elements lay typically 10% from the measured ones, and within 25% four times in five, though small ones can be far off."}, "notes": ["The gradients are for atoms at rest. Vzz is the tensor's principal value of largest size. A coupling is the size of eQVzz/h, for the isotope's tabulated quadrupole moment Q (Stone, IAEA, INDC(NDS)-0833, 2021). A site's number counts its element's sites in the structure's order.", "Spin–orbit coupling is left out, which can move the gradients at and beside Sn. In our tests it moved some heavy elements' by next to nothing, and Bi's in Bi₂Se₃ by over half."], "caution": "The crystal's structure or ground state is in some doubt; see the notes after the results.", "values": {"sites": {"Sr": {"Vzz_1e21_V_per_m2": -2.28, "asymmetry": 0.4, "Vzz_axis": "along b (towards a neighbouring Se)", "isotope": "87Sr", "quadrupole_coupling_size_MHz": 16.8, "highest_NQR_line_MHz": 2.76}, "Sn1": {"Vzz_1e21_V_per_m2": -1.59, "asymmetry": 0.22}, "Sn2": {"Vzz_1e21_V_per_m2": -0.21, "asymmetry": 0.55}, "Se1": {"Vzz_1e21_V_per_m2": -19.2, "asymmetry": 0.05}, "Se2": {"Vzz_1e21_V_per_m2": 9.25, "asymmetry": 0.05}, "Se3": {"Vzz_1e21_V_per_m2": 1.17, "asymmetry": 0.34}}}, "structure": {"cell": {"a": 4.279, "b": 6.045, "c": 21.45}, "sites": [["Sr", "2a", 0, 0, 0], ["Sn", "4i", 0, 0, 0.202], ["Sn", "4i", 0, 0, 0.3991], ["Se", "2d", 0.5, 0, 0.5], ["Se", "4j", 0.5, 0, 0.1039], ["Se", "4j", 0.5, 0, 0.3014]], "relaxed_in": "r²SCAN+rVV10", "starting_structure": "a calculated one from the Alexandria database"}, "ground_state": {"method": "r²SCAN+rVV10", "program": "dft", "energy_above_hull_meV_per_atom": 53, "magnetic_order": "none"}, "notes_on_the_results": {"notes": ["The remaining notes are on the crystal's structure and ground state.", "In r²SCAN+rVV10, a gap as narrow as this crystal's is often half the real one, or less."]}, "run_times": {"this_property": ["r²SCAN+rVV10 single point with electric field gradients (10 atoms, 200 k-points): 24 s on 4 vCPUs (AMD EPYC)."]}}